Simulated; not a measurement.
{"formula": "Sr6Sb3O2", "space_group": "I4/mmm", "property": "electric field gradients and quadrupole couplings", "method": {"name": "r²SCAN+rVV10", "program": "dft", "known_error": "In our tests on 74 crystals, 83 quadrupole couplings of various elements lay typically 10% from the measured ones, and within 25% four times in five, though small ones can be far off."}, "notes": ["The gradients are for atoms at rest. Vzz is the tensor's principal value of largest size. A coupling is the size of eQVzz/h, for the isotope's tabulated quadrupole moment Q (Stone, IAEA, INDC(NDS)-0833, 2021). A site's number counts its element's sites in the structure's order.", "Spin–orbit coupling is left out, which can move the gradients at and beside Sb. In our tests it moved some heavy elements' by next to nothing, and Bi's in Bi₂Se₃ by over half."], "caution": "Some of these results are doubtful; see the notes after them.", "values": {"sites": {"Sr1": {"Vzz_1e21_V_per_m2": -9.12, "asymmetry": 0.0, "isotope": "87Sr", "quadrupole_coupling_size_MHz": 67.2, "highest_NQR_line_MHz": 11.2}, "Sr2": {"Vzz_1e21_V_per_m2": -8.8, "asymmetry": 0.45, "isotope": "87Sr", "quadrupole_coupling_size_MHz": 64.9, "highest_NQR_line_MHz": 10.6}, "Sb1": {"Vzz_1e21_V_per_m2": 2.25, "asymmetry": 0.0, "Vzz_axis": "along c", "isotope": "121Sb", "quadrupole_coupling_size_MHz": 29.6, "highest_NQR_line_MHz": 8.88}, "Sb2": {"Vzz_1e21_V_per_m2": -3.31, "asymmetry": 0.0, "Vzz_axis": "along c (towards a neighbouring Sr)", "isotope": "121Sb", "quadrupole_coupling_size_MHz": 43.5, "highest_NQR_line_MHz": 13.0}, "O": {"Vzz_1e21_V_per_m2": -0.3, "asymmetry": 0.0, "isotope": "17O", "quadrupole_coupling_size_MHz": 0.189, "highest_NQR_line_MHz": 0.057}}}, "structure": {"cell": {"a": 4.972, "c": 26.502}, "sites": [["Sr", "4e", 0, 0, 0.3056], ["Sr", "8g", 0, 0.5, 0.0851], ["Sb", "2a", 0, 0, 0], ["Sb", "4e", 0, 0, 0.1768], ["O", "4e", 0, 0, 0.3969]], "relaxed_in": "r²SCAN+rVV10", "starting_structure": "a calculated one from the Alexandria database"}, "ground_state": {"method": "r²SCAN+rVV10", "program": "dft", "energy_above_hull_meV_per_atom": 72, "magnetic_order": "none"}, "notes_on_the_results": {"notes": ["At Sb2, a coarser mesh of k-points changes the gradient by 6%.", "By Löwdin's projections, Sb1's p orbital along the axis of Vzz holds 1.27 electrons, and the two across it 1.33 each on average; Sb2's p orbital along the axis of Vzz holds 1.33 electrons, and the two across it 1.29 each on average. These counts move charge from anions to cations, so they compare only between sites with like neighbours, and to about 0.03 electron. In our tests an imbalance of under 0.2 electron followed the gradient poorly.", "At Sr1, Sr2 and O, a coarser mesh of k-points may change the gradient by up to a quarter, or by 0.04 × 10²¹ V/m² where it is small."]}, "run_times": {"this_property": ["r²SCAN+rVV10 single point with electric field gradients (11 atoms, 675 k-points): 11 s on 16 vCPUs (AMD EPYC).", "r²SCAN+rVV10 single point with electric field gradients (11 atoms, 288 k-points): 14 s on 4 vCPUs (AMD EPYC).", "r²SCAN+rVV10 single point (11 atoms, 288 k-points): 22 s on 4 vCPUs (AMD EPYC).", "Together these used 5.3 vCPU-minutes."]}}